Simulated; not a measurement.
{"material": "amorphous La₀.₇Be₀.₃O₁.₃₅ on 4H-SiC", "family": "amorphous insulators on GaN and silicon carbide", "design": {"channel": "4H-SiC", "host": "La", "guest": "Be", "share": 0.3, "nitrogen": 0}, "what": "one periodic stack of amorphous La₀.₇Be₀.₃O₁.₃₅ and 4H-SiC(0001), with two interfaces", "formula": "Be12La28C120H24O66Si120", "method": "Quenched from the melt with the learned potential PET-MAD, and partly relaxed in r²SCAN with the channel's inner planes held. The barriers use this stack's line-up, HSE06 edges for the channel, and dielectric-dependent PBE0 edges for the vibrating glass. The channel is two mirrored halves, whose backs are capped with hydrogen and face each other across a gap.", "check_against_measurements": {"summary": "Barriers for holes were compared with 18 photoemission values from three groups, mostly of simple oxides on GaN. A change of insulator within one group's values was 0.63 eV off, against 1.03 eV for predicting no change, but among the metal oxides alone it was hardly better than predicting no change. Barriers for electrons failed the same check (1.6 eV off, no better than no change), and oxynitrides, the interface's own dipole and the other properties are unchecked.", "properties": {"barrier for holes": {"bar": "missed, with an error in a change of 0.63 eV, where 0.5 was allowed and predicting no change gives 1.03", "least_change_taken_as_resolved": "0.65 eV"}}, "failed": {"barrier for electrons": "an error in a change of 1.63 eV, against a bar of 0.50 and 1.60 for predicting no change"}}, "known_limit": "Against 12 measured cases on GaN and SiC, ten of this method's conduction edges were within about 0.8 eV, as often high as low. MgO's was about 3 eV too low, and that of an oxide of Al and Ti 1.5 eV too high. So a change in the barrier for electrons between insulators was no better than predicting none.", "caveats": ["By our own rule, a cell is partly crystallised if its cations' strongest Bragg peak is over half a perfect crystal's. Glassy ones have 0.15 to 0.4 of it, and some lie between.", "The hybrid's gaps of these glasses can miss those of real films by about 2 eV either way. Silica's is 9.9 eV against a measured 8.9 (Afanas'ev and Stesmans, 2000), and MgO's barriers on GaN are 2.3 eV for holes and 0.1 for electrons, against a measured 1.2 and 2.8 (Supardan and colleagues, 2019)."], "quench_ps": 13.8, "partly_crystallised": false, "strongest_bragg_peak_of_the_cations": 0.243, "barriers_ev": {"electrons": 0.928, "holes": 1.609}, "r2scan_gap_at_one_k_point_ev": 1.88, "largest_force_left_ev_angstrom": 0.151, "structure_from_learned_potential": {"lattice_angstrom": [[9.228, 5.328, 0.0], [-9.228, 5.328, 0.0], [0.0, 0.0, 45.678]], "sites_fractional": [["Si", 0.9974, 0.4993, 0.5996], ["Si", 0.1663, 0.8362, 0.6014], ["Si", 0.0025, 0.0033, 0.6], ["Si", 0.1667, 0.337, 0.5948], ["Si", 0.3312, 0.6694, 0.6024], ["Si", 0.334, 0.1743, 0.5999], ["Si", 0.4989, 0.5043, 0.6004], ["Si", 0.6717, 0.8366, 0.6006], ["Si", 0.5018, 0.0019, 0.6031], ["Si", 0.6656, 0.3357, 0.6004], ["Si", 0.8299, 0.6649, 0.6011], ["Si", 0.8399, 0.1674, 0.5998], ["C", 0.1661, 0.6687, 0.5871], ["C", 0.335, 0.0039, 0.5877], ["C", 0.1666, 0.1684, 0.5849], ["C", 0.3343, 0.5058, 0.5861], ["C", 0.5006, 0.8347, 0.5879], ["C", 0.5007, 0.3379, 0.5861], ["C", 0.6664, 0.6681, 0.5863], ["C", 0.836, 0.0011, 0.5856], ["C", 0.6688, 0.1678, 0.5877], ["C", 0.832, 0.5007, 0.5861], ["C", 0.9988, 0.8336, 0.5871], ["C", 0.9996, 0.3357, 0.5846], ["Si", 0.1669, 0.6674, 0.5455], ["Si", 0.3339, 0.0005, 0.5458], ["Si", 0.1665, 0.1667, 0.5441], ["Si", 0.3337, 0.5015, 0.5447], ["Si", 0.4998, 0.8336, 0.5459], ["Si", 0.5004, 0.3342, 0.545], ["Si", 0.6667, 0.6668, 0.5451], ["Si", 0.8335, 0.9998, 0.5448], ["Si", 0.6666, 0.1664, 0.5457], ["Si", 0.8329, 0.5002, 0.545], ["Si", 0.9996, 0.833, 0.5454], ["Si", 0.9997, 0.3336, 0.544], ["C", 0.1667, 0.5, 0.5312], ["C", 0.3333, 0.8333, 0.5312], ["C", 0.1667, 1.0, 0.5312], ["C", 0.3333, 0.3333, 0.5312], ["C", 0.5, 0.6667, 0.5312], ["C", 0.5, 0.1667, 0.5312], ["C", 0.6667, 0.5, 0.5312], ["C", 0.8333, 0.8333, 0.5312], ["C", 0.6667, 1.0, 0.5312], ["C", 0.8333, 0.3333, 0.5312], ["C", 0.0, 0.6667, 0.5312], ["C", 0.0, 0.1667, 0.5312], ["Si", 0.1667, 0.5, 0.4897], ["Si", 0.3333, 0.8333, 0.4897], ["Si", 0.1667, 1.0, 0.4897], ["Si", 0.3333, 0.3333, 0.4897], ["Si", 0.5, 0.6667, 0.4897], ["Si", 0.5, 0.1667, 0.4897], ["Si", 0.6667, 0.5, 0.4897], ["Si", 0.8333, 0.8333, 0.4897], ["Si", 0.6667, 1.0, 0.4897], ["Si", 0.8333, 0.3333, 0.4897], ["Si", 0.0, 0.6667, 0.4897], ["Si", 0.0, 0.1667, 0.4897], ["C", 0.1667, 0.6667, 0.4759], ["C", 0.3333, 0.0, 0.4759], ["C", 0.1667, 0.1667, 0.4759], ["C", 0.3333, 0.5, 0.4759], ["C", 0.5, 0.8333, 0.4759], ["C", 0.5, 0.3333, 0.4759], ["C", 0.6667, 0.6667, 0.4759], ["C", 0.8333, 0.0, 0.4759], ["C", 0.6667, 0.1667, 0.4759], ["C", 0.8333, 0.5, 0.4759], ["C", 0.0, 0.8333, 0.4759], ["C", 0.0, 0.3333, 0.4759], ["Si", 0.1667, 0.6667, 0.4346], ["Si", 0.3333, 0.0, 0.4346], ["Si", 0.1667, 0.1667, 0.4346], ["Si", 0.3333, 0.5, 0.4346], ["Si", 0.5, 0.8333, 0.4346], ["Si", 0.5, 0.3333, 0.4346], ["Si", 0.6667, 0.6667, 0.4346], ["Si", 0.8333, 0.0, 0.4346], ["Si", 0.6667, 0.1667, 0.4346], ["Si", 0.8333, 0.5, 0.4346], ["Si", 0.0, 0.8333, 0.4346], ["Si", 0.0, 0.3333, 0.4346], ["C", 1.0, 0.5, 0.4209], ["C", 0.1667, 0.8333, 0.4209], ["C", 0.0, 0.0, 0.4209], ["C", 0.1667, 0.3333, 0.4209], ["C", 0.3333, 0.6667, 0.4209], ["C", 0.3333, 0.1667, 0.4209], ["C", 0.5, 0.5, 0.4209], ["C", 0.6667, 0.8333, 0.4209], ["C", 0.5, 1.0, 0.4209], ["C", 0.6667, 0.3333, 0.4209], ["C", 0.8333, 0.6667, 0.4209], ["C", 0.8333, 0.1667, 0.4209], ["Si", 1.0, 0.5, 0.3795], ["Si", 0.1667, 0.8333, 0.3795], ["Si", 0.0, 0.0, 0.3795], ["Si", 0.1667, 0.3333, 0.3795], ["Si", 0.3333, 0.6667, 0.3795], ["Si", 0.3333, 0.1667, 0.3795], ["Si", 0.5, 0.5, 0.3795], ["Si", 0.6667, 0.8333, 0.3795], ["Si", 0.5, 1.0, 0.3795], ["Si", 0.6667, 0.3333, 0.3795], ["Si", 0.8333, 0.6667, 0.3795], ["Si", 0.8333, 0.1667, 0.3795], ["C", 0.1667, 0.6667, 0.3656], ["C", 0.3333, 0.0, 0.3656], ["C", 0.1667, 0.1667, 0.3656], ["C", 0.3333, 0.5, 0.3656], ["C", 0.5, 0.8333, 0.3656], ["C", 0.5, 0.3333, 0.3656], ["C", 0.6667, 0.6667, 0.3656], ["C", 0.8333, 0.0, 0.3656], ["C", 0.6667, 0.1667, 0.3656], ["C", 0.8333, 0.5, 0.3656], ["C", 0.0, 0.8333, 0.3656], ["C", 0.0, 0.3333, 0.3656], ["H", 0.1667, 0.6667, 0.3422], ["H", 0.3333, 0.0, 0.3422], ["H", 0.1667, 0.1667, 0.3422], ["H", 0.3333, 0.5, 0.3422], ["H", 0.5, 0.8333, 0.3422], ["H", 0.5, 0.3333, 0.3422], ["H", 0.6667, 0.6667, 0.3422], ["H", 0.8333, 0.0, 0.3422], ["H", 0.6667, 0.1667, 0.3422], ["H", 0.8333, 0.5, 0.3422], ["H", 0.0, 0.8333, 0.3422], ["H", 0.0, 0.3333, 0.3422], ["Si", 0.9992, 0.5049, 0.0017], ["Si", 0.1662, 0.8311, 1.0], ["Si", 0.9982, 0.9974, 0.0009], ["Si", 0.162, 0.3274, 0.9988], ["Si", 0.3304, 0.662, 0.9992], ["Si", 0.3345, 0.1678, 0.9972], ["Si", 0.5019, 0.5004, 0.0007], ["Si", 0.6654, 0.8352, 0.9998], ["Si", 0.5018, 0.9985, 0.0003], ["Si", 0.6684, 0.336, 0.0014], ["Si", 0.8291, 0.6645, 0.9991], ["Si", 0.8338, 0.1649, 0.0004], ["C", 0.1682, 0.6674, 0.0144], ["C", 0.3337, 0.0004, 0.0121], ["C", 0.167, 0.1648, 0.0131], ["C", 0.3304, 0.4951, 0.0125], ["C", 0.4972, 0.8302, 0.0136], ["C", 0.4987, 0.3317, 0.0138], ["C", 0.6665, 0.6693, 0.0137], ["C", 0.8327, 0.9996, 0.0144], ["C", 0.668, 0.167, 0.0135], ["C", 0.8327, 0.5021, 0.0148], ["C", 0.9984, 0.8304, 0.0129], ["C", 0.999, 0.3342, 0.0129], ["Si", 0.1674, 0.6673, 0.0554], ["Si", 0.3333, 0.0003, 0.0545], ["Si", 0.1674, 0.1668, 0.0548], ["Si", 0.3326, 0.4989, 0.0547], ["Si", 0.4993, 0.8324, 0.055], ["Si", 0.4991, 0.3326, 0.0551], ["Si", 0.6668, 0.6674, 0.0551], ["Si", 0.833, 0.9998, 0.0554], ["Si", 0.6671, 0.1667, 0.0552], ["Si", 0.8331, 0.5008, 0.0557], ["Si", 0.9994, 0.8324, 0.0549], ["Si", 0.9999, 0.3333, 0.055], ["C", 0.1667, 0.5, 0.0688], ["C", 0.3333, 0.8333, 0.0688], ["C", 0.1667, 1.0, 0.0688], ["C", 0.3333, 0.3333, 0.0688], ["C", 0.5, 0.6667, 0.0688], ["C", 0.5, 0.1667, 0.0688], ["C", 0.6667, 0.5, 0.0688], ["C", 0.8333, 0.8333, 0.0688], ["C", 0.6667, 1.0, 0.0688], ["C", 0.8333, 0.3333, 0.0688], ["C", 0.0, 0.6667, 0.0688], ["C", 0.0, 0.1667, 0.0688], ["Si", 0.1667, 0.5, 0.1102], ["Si", 0.3333, 0.8333, 0.1102], ["Si", 0.1667, 1.0, 0.1102], ["Si", 0.3333, 0.3333, 0.1102], ["Si", 0.5, 0.6667, 0.1102], ["Si", 0.5, 0.1667, 0.1102], ["Si", 0.6667, 0.5, 0.1102], ["Si", 0.8333, 0.8333, 0.1102], ["Si", 0.6667, 1.0, 0.1102], ["Si", 0.8333, 0.3333, 0.1102], ["Si", 0.0, 0.6667, 0.1102], ["Si", 0.0, 0.1667, 0.1102], ["C", 0.1667, 0.6667, 0.1241], ["C", 0.3333, 0.0, 0.1241], ["C", 0.1667, 0.1667, 0.1241], ["C", 0.3333, 0.5, 0.1241], ["C", 0.5, 0.8333, 0.1241], ["C", 0.5, 0.3333, 0.1241], ["C", 0.6667, 0.6667, 0.1241], ["C", 0.8333, 0.0, 0.1241], ["C", 0.6667, 0.1667, 0.1241], ["C", 0.8333, 0.5, 0.1241], ["C", 0.0, 0.8333, 0.1241], ["C", 0.0, 0.3333, 0.1241], ["Si", 0.1667, 0.6667, 0.1654], ["Si", 0.3333, 0.0, 0.1654], ["Si", 0.1667, 0.1667, 0.1654], ["Si", 0.3333, 0.5, 0.1654], ["Si", 0.5, 0.8333, 0.1654], ["Si", 0.5, 0.3333, 0.1654], ["Si", 0.6667, 0.6667, 0.1654], ["Si", 0.8333, 0.0, 0.1654], ["Si", 0.6667, 0.1667, 0.1654], ["Si", 0.8333, 0.5, 0.1654], ["Si", 0.0, 0.8333, 0.1654], ["Si", 0.0, 0.3333, 0.1654], ["C", 1.0, 0.5, 0.179], ["C", 0.1667, 0.8333, 0.179], ["C", 0.0, 0.0, 0.179], ["C", 0.1667, 0.3333, 0.179], ["C", 0.3333, 0.6667, 0.179], ["C", 0.3333, 0.1667, 0.179], ["C", 0.5, 0.5, 0.179], ["C", 0.6667, 0.8333, 0.179], ["C", 0.5, 1.0, 0.179], ["C", 0.6667, 0.3333, 0.179], ["C", 0.8333, 0.6667, 0.179], ["C", 0.8333, 0.1667, 0.179], ["Si", 1.0, 0.5, 0.2205], ["Si", 0.1667, 0.8333, 0.2205], ["Si", 0.0, 0.0, 0.2205], ["Si", 0.1667, 0.3333, 0.2205], ["Si", 0.3333, 0.6667, 0.2205], ["Si", 0.3333, 0.1667, 0.2205], ["Si", 0.5, 0.5, 0.2205], ["Si", 0.6667, 0.8333, 0.2205], ["Si", 0.5, 1.0, 0.2205], ["Si", 0.6667, 0.3333, 0.2205], ["Si", 0.8333, 0.6667, 0.2205], ["Si", 0.8333, 0.1667, 0.2205], ["C", 0.1667, 0.6667, 0.2343], ["C", 0.3333, 0.0, 0.2343], ["C", 0.1667, 0.1667, 0.2343], ["C", 0.3333, 0.5, 0.2343], ["C", 0.5, 0.8333, 0.2343], ["C", 0.5, 0.3333, 0.2343], ["C", 0.6667, 0.6667, 0.2343], ["C", 0.8333, 0.0, 0.2343], ["C", 0.6667, 0.1667, 0.2343], ["C", 0.8333, 0.5, 0.2343], ["C", 0.0, 0.8333, 0.2343], ["C", 0.0, 0.3333, 0.2343], ["H", 0.1667, 0.6667, 0.2577], ["H", 0.3333, 0.0, 0.2577], ["H", 0.1667, 0.1667, 0.2577], ["H", 0.3333, 0.5, 0.2577], ["H", 0.5, 0.8333, 0.2577], ["H", 0.5, 0.3333, 0.2577], ["H", 0.6667, 0.6667, 0.2577], ["H", 0.8333, 0.0, 0.2577], ["H", 0.6667, 0.1667, 0.2577], ["H", 0.8333, 0.5, 0.2577], ["H", 0.0, 0.8333, 0.2577], ["H", 0.0, 0.3333, 0.2577], ["O", 0.2748, 0.5971, 0.8282], ["O", 0.1571, 0.8174, 0.9636], ["O", 0.1387, 0.8687, 0.874], ["O", 0.3511, 0.9949, 0.9111], ["Be", 0.82, 0.0635, 0.7143], ["Be", 0.6505, 0.6073, 0.8134], ["O", 0.9926, 0.0006, 0.965], ["Be", 0.058, 0.4478, 0.7183], ["O", 0.0211, 0.1688, 0.8569], ["O", 0.9975, 0.608, 0.8541], ["O", 0.6684, 0.2258, 0.7647], ["La", 0.1176, 0.644, 0.6708], ["O", 0.1334, 0.9821, 0.8217], ["O", 0.6607, 0.34, 0.6361], ["O", 0.6423, 0.006, 0.9172], ["O", 0.8714, 0.1758, 0.6346], ["O", 0.4746, 0.6522, 0.9031], ["O", 0.8465, 0.279, 0.8209], ["La", 0.1344, 0.253, 0.6607], ["O", 0.3254, 0.1932, 0.6349], ["La", 0.3187, 0.5526, 0.7715], ["La", 0.9966, 0.3775, 0.9277], ["O", 0.8591, 0.5202, 0.6891], ["O", 0.109, 0.8533, 0.6972], ["La", 0.219, 0.8304, 0.7428], ["O", 0.8366, 0.1489, 0.9635], ["La", 0.86, 0.467, 0.7877], ["O", 0.8615, 0.3271, 0.8877], ["O", 0.1006, 0.6574, 0.9153], ["O", 0.1675, 0.3921, 0.8947], ["Be", 0.6664, 0.4923, 0.9528], ["O", 0.2796, 0.2256, 0.6954], ["O", 0.1634, 0.8364, 0.6371], ["Be", 0.0418, 0.7067, 0.8862], ["O", 0.8098, 0.6475, 0.9632], ["O", 0.9886, 0.4827, 0.6348], ["O", 0.0503, 0.3823, 0.688], ["O", 0.4093, 0.9138, 0.703], ["O", 0.2467, 0.1906, 0.8946], ["La", 0.362, 0.4114, 0.9243], ["La", 0.3314, 0.0862, 0.8604], ["La", 0.7973, 0.2779, 0.6682], ["O", 0.0887, 0.6505, 0.7831], ["O", 0.49, 0.5109, 0.6359], ["La", 0.383, 0.799, 0.9241], ["O", 0.6895, 0.8441, 0.636], ["O", 0.2951, 0.0779, 0.7507], ["O", 0.6216, 0.4629, 0.9186], ["O", 0.1519, 0.3038, 0.7761], ["O", 0.6879, 0.0459, 0.6973], ["O", 0.1362, 0.3013, 0.9627], ["Be", 0.7957, 0.2311, 0.7469], ["O", 0.484, 0.9341, 0.8405], ["O", 0.6791, 0.7129, 0.6956], ["La", 0.7235, 0.7106, 0.7532], ["O", 0.8181, 0.6558, 0.6367], ["La", 0.6197, 0.0175, 0.7936], ["La", 0.6189, 0.4844, 0.6708], ["O", 0.5233, 0.5048, 0.9652], ["La", 0.0591, 0.4147, 0.8496], ["Be", 0.8416, 0.4828, 0.7213], ["O", 0.5261, 0.0025, 0.9646], ["Be", 0.0996, 0.2089, 0.889], ["La", 0.4943, 0.2924, 0.7415], ["Be", 0.676, 0.0042, 0.9508], ["La", 0.1109, 0.1258, 0.736], ["O", 0.4694, 0.4958, 0.7457], ["O", 0.5647, 0.2241, 0.8754], ["La", 0.5134, 0.7144, 0.8487], ["O", 0.5021, 0.9995, 0.639], ["O", 0.3936, 0.8372, 0.778], ["Be", 0.5536, 0.0574, 0.7048], ["O", 0.991, 0.1289, 0.9167], ["O", 0.0014, 0.5266, 0.9661], ["La", 0.3249, 0.0437, 0.6712], ["O", 0.0196, 0.0193, 0.6355], ["O", 0.7912, 0.6361, 0.7994], ["O", 0.337, 0.1695, 0.9611], ["O", 0.3204, 0.6495, 0.9637], ["La", 0.531, 0.8091, 0.6713], ["O", 0.7471, 0.8616, 0.8759], ["La", 0.1355, 0.9759, 0.9253], ["La", 0.0074, 0.0975, 0.8039], ["La", 0.9073, 0.8445, 0.6721], ["La", 0.7191, 0.7531, 0.9206], ["La", 0.7542, 0.0833, 0.8685], ["O", 0.3241, 0.6671, 0.6384], ["La", 0.9104, 0.8192, 0.848], ["O", 0.7532, 0.5144, 0.7428], ["O", 0.944, 0.063, 0.6966], ["O", 0.6434, 0.5852, 0.8468], ["La", 0.5533, 0.1873, 0.927], ["O", 0.7684, 0.9539, 0.8191], ["O", 0.5633, 0.2076, 0.6989], ["Be", 0.0713, 0.6678, 0.9481], ["O", 0.5496, 0.6524, 0.7984], ["O", 0.9057, 0.3862, 0.7346], ["O", 0.186, 0.5984, 0.7247], ["O", 0.6675, 0.8569, 0.9638], ["Be", 0.9887, 0.1327, 0.9506], ["O", 0.8248, 0.1041, 0.7473], ["O", 0.892, 0.7119, 0.8956], ["La", 0.2237, 0.7856, 0.8209], ["O", 0.9489, 0.9193, 0.7598], ["O", 0.6756, 0.3549, 0.9658], ["La", 0.7416, 0.4617, 0.874]]}, "structure_after_r2scan": {"lattice_angstrom": [[9.228, 5.328, 0.0], [-9.228, 5.328, 0.0], [0.0, 0.0, 45.678]], "sites_fractional": [["Si", 0.9978, 0.4979, 0.5992], ["Si", 0.1663, 0.8322, 0.6008], ["Si", 0.0007, 0.9975, 0.6003], ["Si", 0.1668, 0.3348, 0.5901], ["Si", 0.331, 0.6672, 0.6017], ["Si", 0.3365, 0.1727, 0.6005], ["Si", 0.501, 0.5019, 0.6008], ["Si", 0.6726, 0.8342, 0.6002], ["Si", 0.5036, 0.9994, 0.6027], ["Si", 0.6675, 0.3324, 0.6002], ["Si", 0.8302, 0.6622, 0.6009], ["Si", 0.8414, 0.1635, 0.5993], ["C", 0.1665, 0.666, 0.5865], ["C", 0.3356, 0.0023, 0.5879], ["C", 0.1669, 0.1665, 0.5858], ["C", 0.3346, 0.5024, 0.5864], ["C", 0.5009, 0.832, 0.5876], ["C", 0.5019, 0.3357, 0.5863], ["C", 0.6665, 0.6656, 0.5862], ["C", 0.8367, 0.9981, 0.5853], ["C", 0.6707, 0.1654, 0.5875], ["C", 0.8326, 0.4986, 0.5859], ["C", 0.9992, 0.8309, 0.5869], ["C", 0.0003, 0.3338, 0.5842], ["Si", 0.1668, 0.6672, 0.5453], ["Si", 0.3345, 0.0005, 0.5459], ["Si", 0.1663, 0.1656, 0.5438], ["Si", 0.3344, 0.5016, 0.544], ["Si", 0.4998, 0.8334, 0.5458], ["Si", 0.5011, 0.3339, 0.5452], ["Si", 0.667, 0.6662, 0.5452], ["Si", 0.8333, 0.9988, 0.5447], ["Si", 0.6668, 0.1657, 0.5457], ["Si", 0.833, 0.5003, 0.545], ["Si", 0.9989, 0.8321, 0.5455], ["Si", 0.9991, 0.3334, 0.5433], ["C", 0.1667, 0.5, 0.5312], ["C", 0.3333, 0.8333, 0.5312], ["C", 0.1667, 1.0, 0.5312], ["C", 0.3333, 0.3333, 0.5312], ["C", 0.5, 0.6667, 0.5312], ["C", 0.5, 0.1667, 0.5312], ["C", 0.6667, 0.5, 0.5312], ["C", 0.8333, 0.8333, 0.5312], ["C", 0.6667, 1.0, 0.5312], ["C", 0.8333, 0.3333, 0.5312], ["C", 0.0, 0.6667, 0.5312], ["C", 0.0, 0.1667, 0.5312], ["Si", 0.1667, 0.5, 0.4897], ["Si", 0.3333, 0.8333, 0.4897], ["Si", 0.1667, 1.0, 0.4897], ["Si", 0.3333, 0.3333, 0.4897], ["Si", 0.5, 0.6667, 0.4897], ["Si", 0.5, 0.1667, 0.4897], ["Si", 0.6667, 0.5, 0.4897], ["Si", 0.8333, 0.8333, 0.4897], ["Si", 0.6667, 1.0, 0.4897], ["Si", 0.8333, 0.3333, 0.4897], ["Si", 0.0, 0.6667, 0.4897], ["Si", 0.0, 0.1667, 0.4897], ["C", 0.1667, 0.6667, 0.4759], ["C", 0.3333, 0.0, 0.4759], ["C", 0.1667, 0.1667, 0.4759], ["C", 0.3333, 0.5, 0.4759], ["C", 0.5, 0.8333, 0.4759], ["C", 0.5, 0.3333, 0.4759], ["C", 0.6667, 0.6667, 0.4759], ["C", 0.8333, 0.0, 0.4759], ["C", 0.6667, 0.1667, 0.4759], ["C", 0.8333, 0.5, 0.4759], ["C", 0.0, 0.8333, 0.4759], ["C", 0.0, 0.3333, 0.4759], ["Si", 0.1667, 0.6667, 0.4346], ["Si", 0.3333, 0.0, 0.4346], ["Si", 0.1667, 0.1667, 0.4346], ["Si", 0.3333, 0.5, 0.4346], ["Si", 0.5, 0.8333, 0.4346], ["Si", 0.5, 0.3333, 0.4346], ["Si", 0.6667, 0.6667, 0.4346], ["Si", 0.8333, 0.0, 0.4346], ["Si", 0.6667, 0.1667, 0.4346], ["Si", 0.8333, 0.5, 0.4346], ["Si", 0.0, 0.8333, 0.4346], ["Si", 0.0, 0.3333, 0.4346], ["C", 1.0, 0.5, 0.4209], ["C", 0.1667, 0.8333, 0.4209], ["C", 0.0, 0.0, 0.4209], ["C", 0.1667, 0.3333, 0.4209], ["C", 0.3333, 0.6667, 0.4209], ["C", 0.3333, 0.1667, 0.4209], ["C", 0.5, 0.5, 0.4209], ["C", 0.6667, 0.8333, 0.4209], ["C", 0.5, 1.0, 0.4209], ["C", 0.6667, 0.3333, 0.4209], ["C", 0.8333, 0.6667, 0.4209], ["C", 0.8333, 0.1667, 0.4209], ["Si", 1.0, 0.5, 0.3795], ["Si", 0.1667, 0.8333, 0.3795], ["Si", 0.0, 0.0, 0.3795], ["Si", 0.1667, 0.3333, 0.3795], ["Si", 0.3333, 0.6667, 0.3795], ["Si", 0.3333, 0.1667, 0.3795], ["Si", 0.5, 0.5, 0.3795], ["Si", 0.6667, 0.8333, 0.3795], ["Si", 0.5, 1.0, 0.3795], ["Si", 0.6667, 0.3333, 0.3795], ["Si", 0.8333, 0.6667, 0.3795], ["Si", 0.8333, 0.1667, 0.3795], ["C", 0.1667, 0.6667, 0.3656], ["C", 0.3333, 0.0, 0.3656], ["C", 0.1667, 0.1667, 0.3656], ["C", 0.3333, 0.5, 0.3656], ["C", 0.5, 0.8333, 0.3656], ["C", 0.5, 0.3333, 0.3656], ["C", 0.6667, 0.6667, 0.3656], ["C", 0.8333, 0.0, 0.3656], ["C", 0.6667, 0.1667, 0.3656], ["C", 0.8333, 0.5, 0.3656], ["C", 0.0, 0.8333, 0.3656], ["C", 0.0, 0.3333, 0.3656], ["H", 0.1667, 0.6667, 0.3422], ["H", 0.3333, 0.0, 0.3422], ["H", 0.1667, 0.1667, 0.3422], ["H", 0.3333, 0.5, 0.3422], ["H", 0.5, 0.8333, 0.3422], ["H", 0.5, 0.3333, 0.3422], ["H", 0.6667, 0.6667, 0.3422], ["H", 0.8333, 0.0, 0.3422], ["H", 0.6667, 0.1667, 0.3422], ["H", 0.8333, 0.5, 0.3422], ["H", 0.0, 0.8333, 0.3422], ["H", 0.0, 0.3333, 0.3422], ["Si", 0.9998, 0.5083, 0.0016], ["Si", 0.1658, 0.8327, 0.9999], ["Si", 0.9976, 0.9973, 0.0018], ["Si", 0.1595, 0.3273, 0.9997], ["Si", 0.3304, 0.6625, 0.9992], ["Si", 0.3329, 0.1692, 0.9974], ["Si", 0.5021, 0.5018, 0.001], ["Si", 0.6638, 0.8375, 1.0], ["Si", 0.4991, 0.0004, 0.0005], ["Si", 0.6679, 0.3374, 0.0007], ["Si", 0.8286, 0.6665, 0.9991], ["Si", 0.8312, 0.1642, 0.0018], ["C", 0.1686, 0.6691, 0.0144], ["C", 0.332, 0.0016, 0.0124], ["C", 0.1659, 0.1655, 0.0137], ["C", 0.3299, 0.4955, 0.0127], ["C", 0.496, 0.8319, 0.0138], ["C", 0.4989, 0.3328, 0.0137], ["C", 0.666, 0.6714, 0.0138], ["C", 0.832, 0.9995, 0.015], ["C", 0.666, 0.1682, 0.0137], ["C", 0.832, 0.503, 0.0146], ["C", 0.998, 0.8306, 0.0133], ["C", 0.9972, 0.336, 0.0132], ["Si", 0.1675, 0.6676, 0.0553], ["Si", 0.3329, 0.0004, 0.0545], ["Si", 0.1674, 0.1668, 0.0549], ["Si", 0.3325, 0.4988, 0.0547], ["Si", 0.4989, 0.8326, 0.055], ["Si", 0.4992, 0.3326, 0.0549], ["Si", 0.6669, 0.668, 0.055], ["Si", 0.8327, 0.9994, 0.0557], ["Si", 0.6665, 0.1671, 0.0552], ["Si", 0.8329, 0.5008, 0.0554], ["Si", 0.9993, 0.8321, 0.0549], ["Si", 0.9995, 0.3339, 0.0551], ["C", 0.1667, 0.5, 0.0688], ["C", 0.3333, 0.8333, 0.0688], ["C", 0.1667, 1.0, 0.0688], ["C", 0.3333, 0.3333, 0.0688], ["C", 0.5, 0.6667, 0.0688], ["C", 0.5, 0.1667, 0.0688], ["C", 0.6667, 0.5, 0.0688], ["C", 0.8333, 0.8333, 0.0688], ["C", 0.6667, 1.0, 0.0688], ["C", 0.8333, 0.3333, 0.0688], ["C", 0.0, 0.6667, 0.0688], ["C", 0.0, 0.1667, 0.0688], ["Si", 0.1667, 0.5, 0.1102], ["Si", 0.3333, 0.8333, 0.1102], ["Si", 0.1667, 1.0, 0.1102], ["Si", 0.3333, 0.3333, 0.1102], ["Si", 0.5, 0.6667, 0.1102], ["Si", 0.5, 0.1667, 0.1102], ["Si", 0.6667, 0.5, 0.1102], ["Si", 0.8333, 0.8333, 0.1102], ["Si", 0.6667, 1.0, 0.1102], ["Si", 0.8333, 0.3333, 0.1102], ["Si", 0.0, 0.6667, 0.1102], ["Si", 0.0, 0.1667, 0.1102], ["C", 0.1667, 0.6667, 0.1241], ["C", 0.3333, 0.0, 0.1241], ["C", 0.1667, 0.1667, 0.1241], ["C", 0.3333, 0.5, 0.1241], ["C", 0.5, 0.8333, 0.1241], ["C", 0.5, 0.3333, 0.1241], ["C", 0.6667, 0.6667, 0.1241], ["C", 0.8333, 0.0, 0.1241], ["C", 0.6667, 0.1667, 0.1241], ["C", 0.8333, 0.5, 0.1241], ["C", 0.0, 0.8333, 0.1241], ["C", 0.0, 0.3333, 0.1241], ["Si", 0.1667, 0.6667, 0.1654], ["Si", 0.3333, 0.0, 0.1654], ["Si", 0.1667, 0.1667, 0.1654], ["Si", 0.3333, 0.5, 0.1654], ["Si", 0.5, 0.8333, 0.1654], ["Si", 0.5, 0.3333, 0.1654], ["Si", 0.6667, 0.6667, 0.1654], ["Si", 0.8333, 0.0, 0.1654], ["Si", 0.6667, 0.1667, 0.1654], ["Si", 0.8333, 0.5, 0.1654], ["Si", 0.0, 0.8333, 0.1654], ["Si", 0.0, 0.3333, 0.1654], ["C", 1.0, 0.5, 0.179], ["C", 0.1667, 0.8333, 0.179], ["C", 0.0, 0.0, 0.179], ["C", 0.1667, 0.3333, 0.179], ["C", 0.3333, 0.6667, 0.179], ["C", 0.3333, 0.1667, 0.179], ["C", 0.5, 0.5, 0.179], ["C", 0.6667, 0.8333, 0.179], ["C", 0.5, 1.0, 0.179], ["C", 0.6667, 0.3333, 0.179], ["C", 0.8333, 0.6667, 0.179], ["C", 0.8333, 0.1667, 0.179], ["Si", 1.0, 0.5, 0.2205], ["Si", 0.1667, 0.8333, 0.2205], ["Si", 0.0, 0.0, 0.2205], ["Si", 0.1667, 0.3333, 0.2205], ["Si", 0.3333, 0.6667, 0.2205], ["Si", 0.3333, 0.1667, 0.2205], ["Si", 0.5, 0.5, 0.2205], ["Si", 0.6667, 0.8333, 0.2205], ["Si", 0.5, 1.0, 0.2205], ["Si", 0.6667, 0.3333, 0.2205], ["Si", 0.8333, 0.6667, 0.2205], ["Si", 0.8333, 0.1667, 0.2205], ["C", 0.1667, 0.6667, 0.2343], ["C", 0.3333, 0.0, 0.2343], ["C", 0.1667, 0.1667, 0.2343], ["C", 0.3333, 0.5, 0.2343], ["C", 0.5, 0.8333, 0.2343], ["C", 0.5, 0.3333, 0.2343], ["C", 0.6667, 0.6667, 0.2343], ["C", 0.8333, 0.0, 0.2343], ["C", 0.6667, 0.1667, 0.2343], ["C", 0.8333, 0.5, 0.2343], ["C", 0.0, 0.8333, 0.2343], ["C", 0.0, 0.3333, 0.2343], ["H", 0.1667, 0.6667, 0.2577], ["H", 0.3333, 0.0, 0.2577], ["H", 0.1667, 0.1667, 0.2577], ["H", 0.3333, 0.5, 0.2577], ["H", 0.5, 0.8333, 0.2577], ["H", 0.5, 0.3333, 0.2577], ["H", 0.6667, 0.6667, 0.2577], ["H", 0.8333, 0.0, 0.2577], ["H", 0.6667, 0.1667, 0.2577], ["H", 0.8333, 0.5, 0.2577], ["H", 0.0, 0.8333, 0.2577], ["H", 0.0, 0.3333, 0.2577], ["O", 0.2584, 0.6022, 0.8325], ["O", 0.1581, 0.8217, 0.9634], ["O", 0.1373, 0.8886, 0.8701], ["O", 0.3466, 0.0033, 0.9095], ["Be", 0.8209, 0.045, 0.7137], ["Be", 0.6332, 0.6152, 0.8101], ["O", 0.9909, 0.9982, 0.966], ["Be", 0.0484, 0.4226, 0.718], ["O", 0.0049, 0.1965, 0.8624], ["O", 0.9771, 0.6251, 0.856], ["O", 0.6632, 0.1866, 0.7655], ["La", 0.1196, 0.6296, 0.6704], ["O", 0.1157, 0.0453, 0.8229], ["O", 0.6623, 0.3303, 0.6359], ["O", 0.6424, 0.0299, 0.9178], ["O", 0.882, 0.1725, 0.6336], ["O", 0.4609, 0.6611, 0.9034], ["O", 0.8763, 0.3108, 0.8245], ["La", 0.1388, 0.2336, 0.6635], ["O", 0.3276, 0.1913, 0.6356], ["La", 0.3129, 0.5489, 0.7657], ["La", 0.9507, 0.3523, 0.9325], ["O", 0.8589, 0.4997, 0.6876], ["O", 0.1128, 0.8322, 0.6935], ["La", 0.1747, 0.8062, 0.7424], ["O", 0.8296, 0.1451, 0.9651], ["La", 0.8413, 0.4422, 0.786], ["O", 0.8306, 0.3403, 0.8917], ["O", 0.0937, 0.6788, 0.9139], ["O", 0.1425, 0.3965, 0.9029], ["Be", 0.6671, 0.5008, 0.9522], ["O", 0.27, 0.1965, 0.6988], ["O", 0.1639, 0.8263, 0.6363], ["Be", 0.0332, 0.7316, 0.8851], ["O", 0.811, 0.6522, 0.9631], ["O", 0.9881, 0.4744, 0.6341], ["O", 0.0571, 0.3724, 0.6869], ["O", 0.4079, 0.8924, 0.7006], ["O", 0.2423, 0.2114, 0.895], ["La", 0.3476, 0.4273, 0.9279], ["La", 0.3143, 0.1122, 0.8577], ["La", 0.7974, 0.2607, 0.6674], ["O", 0.0551, 0.6533, 0.7852], ["O", 0.4897, 0.5074, 0.6363], ["La", 0.3721, 0.8093, 0.9261], ["O", 0.6931, 0.8431, 0.6354], ["O", 0.284, 0.056, 0.755], ["O", 0.6228, 0.4787, 0.918], ["O", 0.1398, 0.3102, 0.7699], ["O", 0.6889, 0.0311, 0.6979], ["O", 0.1287, 0.2992, 0.9638], ["Be", 0.7875, 0.1969, 0.7467], ["O", 0.4861, 0.9312, 0.8365], ["O", 0.674, 0.6961, 0.694], ["La", 0.7105, 0.6765, 0.7484], ["O", 0.8176, 0.6502, 0.6366], ["La", 0.597, 0.9557, 0.788], ["La", 0.6203, 0.4704, 0.6701], ["O", 0.5245, 0.5079, 0.9655], ["La", 0.0531, 0.4524, 0.8603], ["Be", 0.828, 0.447, 0.719], ["O", 0.5191, 0.0076, 0.9647], ["Be", 0.0879, 0.2205, 0.893], ["La", 0.4784, 0.2656, 0.7403], ["Be", 0.6677, 0.0132, 0.9514], ["La", 0.0938, 0.0946, 0.7402], ["O", 0.4601, 0.4792, 0.7428], ["O", 0.5544, 0.2413, 0.8706], ["La", 0.5003, 0.7193, 0.8513], ["O", 0.5073, 0.9964, 0.6385], ["O", 0.3587, 0.8042, 0.7764], ["Be", 0.5499, 0.0371, 0.7038], ["O", 0.9847, 0.1201, 0.9191], ["O", 0.0049, 0.5341, 0.9658], ["La", 0.3263, 0.0248, 0.6695], ["O", 0.0208, 0.0092, 0.6357], ["O", 0.7143, 0.5554, 0.7941], ["O", 0.3335, 0.1728, 0.9613], ["O", 0.3238, 0.6488, 0.9637], ["La", 0.5302, 0.7934, 0.6696], ["O", 0.7272, 0.882, 0.8764], ["La", 0.1322, 0.9836, 0.9252], ["La", 0.0047, 0.1793, 0.8099], ["La", 0.9109, 0.8327, 0.6728], ["La", 0.716, 0.7719, 0.921], ["La", 0.7297, 0.1013, 0.8659], ["O", 0.3236, 0.6596, 0.6376], ["La", 0.9061, 0.8665, 0.8486], ["O", 0.7308, 0.4741, 0.7382], ["O", 0.9499, 0.0557, 0.6965], ["O", 0.6498, 0.6229, 0.8439], ["La", 0.5451, 0.1996, 0.9247], ["O", 0.7841, 0.9801, 0.8196], ["O", 0.5579, 0.1868, 0.6983], ["Be", 0.0629, 0.6741, 0.9471], ["O", 0.5576, 0.6897, 0.7942], ["O", 0.8892, 0.3485, 0.7318], ["O", 0.1658, 0.5758, 0.7266], ["O", 0.6622, 0.8633, 0.9641], ["Be", 0.9898, 0.1315, 0.9525], ["O", 0.8259, 0.0726, 0.7476], ["O", 0.8993, 0.7574, 0.8967], ["La", 0.2161, 0.7858, 0.8195], ["O", 0.9565, 0.8482, 0.7454], ["O", 0.6776, 0.358, 0.9647], ["La", 0.7283, 0.4845, 0.8724]]}, "definitions": "The barrier for holes is the channel's valence edge less the insulator's, and that for electrons is the insulator's conduction edge less the channel's. By our own rule, the glass's valence edge passes over one filled level for every 20 anions, which in oxides usually puts it 0.2 to 0.7 eV under the highest, and with nitrogen can put it further. Its conduction edge passes over up to as many empty levels that are spread over fewer than ten atoms.", "run_times": ["r²SCAN and HSE06 on the channel's crystal (8 atoms): 8 s on 16 vCPUs (Intel Xeon).", "melt, quench and vibrations of the glass with PET-MAD, 6 runs (101 atoms): 2,463 to 2,629 s each on 4 vCPUs (AMD EPYC).", "r²SCAN relaxation of the glass in the DFT code, 6 runs (101 atoms): 337 to 591 s each on 16 vCPUs (AMD EPYC, Intel Xeon).", "levels of the glass in the DFT code, once with HSE06 and twice with dielectric-dependent PBE0, 6 runs (101 atoms): 236 to 787 s each on 16 vCPUs (AMD EPYC, Intel Xeon).", "melt and quench of the insulator on the channel with PET-MAD, 10 runs (274 atoms): 826 to 1,946 s each on 16 vCPUs (AMD EPYC, Intel Xeon).", "r²SCAN relaxation of the stack in the DFT code, 10 runs (370 atoms): 207 to 620 s each on 16 vCPUs (AMD EPYC, Intel Xeon)."]}